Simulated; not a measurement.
{"material": "amorphous As₈Ge₈Sb₅Se₇₉", "family": "infrared chalcogenide glasses", "design": {"base": "Se", "second": "Ge", "second_percent": 8, "third": "As", "third_percent": 8, "fourth": "Sb", "fourth_percent": 5}, "nominal_atomic_percent": {"As": 8.0, "Ge": 8.0, "Sb": 5.0, "Se": 79.0}, "method": "One cell of this glass, which learned potentials quenched from the melt and DFT then relaxed. One cell's values scatter about the glass's. The melts were cooled under a load, which was chosen to bring six trial glasses near their measured densities. So fast a quench leaves more disorder than a real glass has, and the composition may really crystallise or unmix. VASP then calculated the cells in r²SCAN+rVV10 at one k-point, without spin. A cell counts as relaxed if no force is over 0.15 eV/Å. A learned potential proposes how the ions follow a strain or a field, and directions in which it slides are pinned. That can leave one cell's modulus a fifth too high. The moduli are Voigt's averages, an upper bound. Neighbours are counted within 0.4 Å of the sum of their covalent radii but not across four-membered rings, and their means are over the atoms. The mean bond length averages each kind of bond's median. The formation energy is from the elements' crystals and molecules, whose runs had their own cutoff and k-meshes, with no correction. The electrons' responses are plain r²SCAN's. The spectrum is of independent electrons on a finer mesh, with the empty bands raised by HSE06's shift. Tauc's line is fitted where α is 100,000 to 400,000 per cm. The index is at 1550 nm, from that spectrum alone. The index leaves out the defects' absorption, below the Tauc gap or under 0.25 eV in r²SCAN. A nearly gapless cell's index can be a fifth from the others'.", "check_against_measurements": {"summary": "Against measurements on chalcogenide films and glasses, this method's mean error, and its root-mean-square error in a change, were: density 3% low and 4% (32 cases, and 1 with no value); Young's modulus 14% low and 20% (32 cases); index 7% high and 11% (18 cases); dielectric constant κ 4% high and 24% (8 cases, and 2 with no value); Tauc gap 22% low and 29% (27 cases). Over amorphous materials of all sorts, they were 1% high and 2% for 50 bond lengths, and 1% high and 13% for 53 coordination numbers. Between like materials the Tauc gap did no better than predicting no change. There were too few cases to judge dielectric constant κ. No formation energy or thermal conductivity was compared.", "properties": {"density": {"bar": "met", "least_change_taken_as_resolved": "10%"}, "Young's modulus": {"bar": "missed, with an error in a change of 20%, against a bar of 13% and 44% for predicting no change", "least_change_taken_as_resolved": "22%"}, "refractive index": {"bar": "missed, with an error in a change of 11%, against a bar of 3.5% and 22% for predicting no change", "least_change_taken_as_resolved": "13%"}, "mean bond length": {"bar": "missed, with an error in a change of 2.7% among films, against a bar of 2% and 22% for predicting no change", "least_change_taken_as_resolved": "4%"}, "mean coordination number": {"bar": "missed, with an error in a change of 13% (15% among films), against a bar of 10% and 69% for predicting no change", "least_change_taken_as_resolved": "17%"}}, "failed": {"Tauc gap, between like materials": "an error in a change of 29%, against a bar of 9% and 24% for predicting no change"}}, "atoms_in_the_cell": {"As": 9, "Ge": 8, "Sb": 5, "Se": 81}, "density_g_per_cm3": 4.43, "youngs_modulus_gpa": 13.369, "mean_coordination": 2.311, "mean_bond_length_angstrom": 2.419, "formation_energy_ev_per_atom": -0.037, "static_dielectric_constant": 10.192, "refractive_index": 2.733, "tauc_gap_ev": 1.456, "bulk_modulus_gpa": 12.54, "shear_modulus_gpa": 5.055, "electronic_dielectric_constant": 7.328, "hse06_gap_between_levels_at_gamma_ev": 1.507, "failures": [], "structure_from_the_learned_potential": {"cubic_cell_side_angstrom": 14.533, "positions_angstrom": {"As": [[8.857, 12.676, 5.502], [10.993, 1.445, 8.132], [0.071, 7.856, 11.79], [12.579, 5.266, 0.882], [2.833, 4.515, 9.476], [7.903, 0.879, 2.626], [5.618, 8.609, 12.055], [2.335, 4.108, 0.575], [7.229, 2.345, 13.138]], "Ge": [[13.645, 0.576, 5.184], [7.175, 13.68, 12.142], [11.59, 12.838, 3.63], [0.188, 9.994, 8.902], [7.238, 9.48, 5.805], [10.193, 13.705, 10.212], [7.655, 6.057, 5.349], [8.849, 3.928, 7.15]], "Sb": [[0.541, 2.487, 11.022], [1.118, 8.966, 1.095], [3.67, 11.129, 2.406], [5.724, 14.325, 5.558], [4.176, 1.44, 2.317]], "Se": [[5.2, 0.388, 12.007], [8.822, 0.451, 13.225], [0.216, 14.421, 3.177], [12.037, 9.196, 1.905], [7.923, 13.202, 9.944], [10.939, 13.552, 7.962], [9.022, 7.968, 5.509], [5.905, 6.006, 3.731], [1.192, 1.986, 14.491], [4.75, 12.022, 14.034], [2.842, 2.214, 7.003], [0.443, 4.425, 9.259], [1.827, 7.806, 13.424], [9.192, 6.972, 1.377], [3.046, 6.864, 10.135], [6.899, 11.574, 13.305], [10.704, 2.117, 0.813], [6.858, 5.181, 7.421], [12.46, 7.555, 3.579], [12.719, 12.508, 0.357], [2.887, 3.352, 11.623], [11.316, 12.15, 11.61], [10.583, 12.657, 1.478], [14.257, 2.661, 6.042], [4.596, 3.609, 0.651], [3.149, 11.414, 12.358], [12.51, 7.933, 13.08], [8.654, 1.624, 7.502], [6.626, 9.66, 10.056], [2.777, 0.315, 0.371], [5.396, 8.332, 6.743], [13.937, 14.232, 8.891], [9.72, 9.272, 1.871], [12.638, 10.56, 7.863], [12.389, 3.146, 2.042], [11.391, 6.455, 11.694], [8.197, 8.076, 9.419], [2.156, 4.881, 4.437], [1.856, 11.339, 7.924], [1.451, 3.34, 2.743], [4.249, 12.229, 10.425], [3.888, 3.885, 5.573], [6.556, 2.322, 10.849], [1.622, 11.509, 0.732], [5.121, 6.425, 11.231], [6.447, 10.198, 3.649], [0.172, 10.219, 11.257], [14.074, 6.163, 2.591], [10.711, 11.204, 5.086], [3.798, 10.467, 8.93], [2.429, 10.975, 4.704], [7.637, 12.292, 3.436], [9.277, 4.419, 4.842], [12.144, 5.54, 7.039], [6.146, 0.171, 1.176], [6.609, 1.977, 4.323], [10.795, 1.425, 10.557], [8.771, 4.196, 12.693], [10.164, 9.076, 10.356], [10.532, 4.742, 8.68], [11.733, 8.559, 8.697], [3.598, 8.557, 1.716], [8.033, 4.452, 10.501], [12.33, 3.956, 5.397], [7.713, 11.339, 7.131], [13.897, 12.261, 3.554], [7.097, 7.268, 0.498], [4.845, 1.227, 7.622], [7.73, 7.718, 12.755], [11.944, 4.282, 12.642], [8.634, 2.964, 1.533], [11.328, 0.487, 4.587], [14.408, 13.444, 6.746], [12.515, 13.716, 12.965], [0.954, 9.101, 4.778], [0.397, 7.678, 8.238], [1.926, 7.774, 6.462], [1.522, 0.479, 9.693], [3.585, 13.887, 4.299], [4.65, 7.9, 4.521], [14.077, 4.763, 13.564]]}}, "structure_relaxed_by_dft": {"cubic_cell_side_angstrom": 14.576, "positions_angstrom": {"As": [[8.836, 12.758, 5.513], [10.897, 1.394, 8.2], [0.093, 7.826, 11.48], [12.394, 5.011, 1.221], [3.31, 4.048, 9.718], [7.737, 0.995, 2.676], [6.014, 9.023, 12.15], [1.888, 3.889, 0.93], [6.931, 2.466, 13.261]], "Ge": [[13.673, 0.525, 5.521], [6.993, 13.765, 12.174], [11.697, 12.889, 3.772], [0.316, 9.94, 8.533], [7.157, 9.569, 5.491], [10.074, 13.771, 10.348], [7.781, 6.082, 5.197], [8.885, 3.995, 7.173]], "Sb": [[0.511, 2.593, 11.004], [1.571, 8.248, 0.699], [3.57, 11.047, 1.959], [5.847, 14.434, 5.714], [3.979, 1.438, 2.68]], "Se": [[4.976, 0.452, 11.929], [8.539, 0.579, 13.316], [0.275, 14.573, 3.512], [12.514, 9.379, 2.096], [7.798, 13.248, 10.02], [10.85, 13.532, 8.123], [8.982, 8.102, 5.129], [6.006, 5.757, 3.633], [1.009, 1.792, 14.561], [4.284, 12.631, 13.752], [2.817, 1.929, 7.163], [0.993, 4.505, 9.243], [2.089, 7.622, 12.803], [9.772, 7.242, 1.084], [4.061, 6.447, 9.937], [6.534, 11.769, 13.466], [10.576, 2.099, 0.874], [6.987, 5.404, 7.354], [12.45, 7.622, 3.723], [12.787, 12.885, 0.455], [2.811, 3.286, 11.977], [11.151, 12.374, 11.919], [10.66, 12.809, 1.625], [14.251, 2.49, 6.696], [4.184, 3.665, 0.987], [2.901, 11.354, 12.371], [12.812, 7.977, 13.062], [8.565, 1.695, 7.535], [6.737, 9.702, 9.94], [2.44, 0.108, 0.824], [5.329, 8.345, 6.354], [14.066, 14.037, 9.222], [10.256, 9.591, 1.559], [12.898, 10.701, 7.455], [12.29, 2.861, 2.275], [11.485, 6.696, 11.694], [8.479, 8.307, 9.28], [1.887, 4.68, 4.679], [2.092, 11.181, 7.597], [1.071, 3.072, 3.121], [4.14, 11.994, 10.378], [3.699, 3.719, 5.75], [6.215, 2.284, 10.976], [1.282, 10.843, 0.613], [5.485, 6.325, 11.753], [6.605, 10.407, 3.309], [0.119, 10.188, 10.881], [13.902, 6.062, 2.783], [10.661, 11.24, 5.119], [3.814, 10.243, 8.878], [2.631, 10.786, 4.393], [7.634, 12.563, 3.386], [9.525, 4.492, 4.924], [12.29, 5.473, 7.533], [5.896, 0.323, 1.287], [6.448, 2.124, 4.372], [10.617, 1.478, 10.621], [8.452, 4.385, 12.894], [10.457, 9.413, 10.056], [10.546, 4.528, 8.855], [11.756, 8.776, 8.191], [4.131, 8.579, 1.125], [7.587, 5.288, 10.97], [12.663, 4.019, 5.788], [7.572, 11.357, 6.972], [14.014, 12.348, 3.675], [7.604, 7.678, 0.487], [4.947, 1.269, 7.786], [8.17, 8.501, 12.859], [12.043, 4.38, 12.421], [8.527, 3.032, 1.575], [11.37, 0.446, 4.827], [14.553, 13.436, 7.004], [12.307, 14.099, 13.144], [1.047, 9.005, 4.383], [0.519, 7.611, 7.919], [1.974, 7.643, 6.073], [1.528, 0.38, 10.011], [3.711, 13.807, 4.572], [4.858, 7.827, 4.053], [13.837, 4.66, 13.837]]}}, "run_times": ["melt and quench on a learned NEP in LAMMPS, and an anneal on PET-MAD-S 1.6, 6 runs (97 to 103 atoms): 1,270 to 1,398 s each on 4 vCPUs (AMD EPYC).", "r²SCAN+rVV10 relaxation in VASP, 6 runs (97 to 103 atoms): 1,250 to 2,064 s each on 16 vCPUs (AMD EPYC, Intel Xeon).", "r²SCAN response to a field in VASP, 4 runs (97 to 103 atoms): 1,626 to 3,257 s each on 16 vCPUs (AMD EPYC, Intel Xeon).", "r²SCAN+rVV10 force constants in VASP, 4 runs (97 to 103 atoms): 561 to 922 s each on 16 vCPUs (AMD EPYC, Intel Xeon).", "r²SCAN+rVV10 elastic constants in VASP, 6 runs (97 to 103 atoms): 805 to 1,512 s each on 16 vCPUs (AMD EPYC).", "HSE06 levels in VASP, 4 runs (97 to 103 atoms): 175 to 288 s each on 16 vCPUs (AMD EPYC, Intel Xeon).", "r²SCAN optical spectrum in VASP, 4 runs (97 to 103 atoms): 428 to 1,453 s each on 16 vCPUs (AMD EPYC, Intel Xeon)."]}